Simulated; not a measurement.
{"formula": "WNi9Zn2", "space_group": "P4/mmm", "property": "electric field gradients and quadrupole couplings", "method": {"name": "r²SCAN", "program": "our DFT code", "known_error": "In our tests on 74 crystals, none a known magnet or with a U, 83 quadrupole couplings lay typically 10% from the measured ones, but small ones can be far off, and in four salts with nearly degenerate d orbitals Fe's Mössbauer splittings were mostly 1.6 to 3 times too large."}, "notes": ["The gradients are for atoms at rest. Vzz is the tensor's principal value of largest size. A coupling is the size of eQVzz/h, for the isotope's tabulated quadrupole moment Q (Stone, IAEA, INDC(NDS)-0833, 2021). A site's number counts its element's sites in the structure's order.", "Spin–orbit coupling is left out, which can move the gradients at and beside W. In our tests it moved some heavy elements' by next to nothing, and Bi's in Bi₂Se₃ by over half.", "The gradient at Ni1, Ni2, Ni3 and Ni4 is less sure than the known error says. In our repeats of gradients over 0.3 × 10²¹ V/m² that passed our other checks, our DFT code's and VASP's sizes differed by over a quarter at 17 of 48 sites of Ni and 12 of 44 of Ir, against 4% of all others.", "We haven't compared a gradient at W with measurement, so the known error doesn't cover it.", "The gradients are those of the magnetic state, whose order, uneven filling of the orbitals or slight distortion can give a site a gradient or an asymmetry that the structure's symmetry forbids. Where it makes a site's atoms differ, the largest is given. An NQR line leaves out the hyperfine field of that order, which would split it.", "The remaining notes are on the crystal's structure and ground state.", "r²SCAN can give a metal moments that are too large, or that the real one lacks, and can choose the wrong order."], "caution": "Some of these results are doubtful; see the notes after them.", "values": {"sites": {"W": {"Vzz_1e21_V_per_m2": 1.77, "asymmetry": 0.0}, "Ni1": {"Vzz_1e21_V_per_m2": -3.82, "asymmetry": 0.0, "isotope": "61Ni", "quadrupole_coupling_size_MHz": 14.9, "highest_NQR_line_MHz": 7.47}, "Ni2": {"Vzz_1e21_V_per_m2": 0.69, "asymmetry": 0.05, "isotope": "61Ni", "quadrupole_coupling_size_MHz": 2.71, "highest_NQR_line_MHz": 1.36}, "Ni3": {"Vzz_1e21_V_per_m2": -0.16, "asymmetry": 0.0, "isotope": "61Ni", "quadrupole_coupling_size_MHz": 0.639, "highest_NQR_line_MHz": 0.32}, "Ni4": {"Vzz_1e21_V_per_m2": -2.47, "asymmetry": 0.32, "isotope": "61Ni", "quadrupole_coupling_size_MHz": 9.66, "highest_NQR_line_MHz": 4.91}, "Zn": {"Vzz_1e21_V_per_m2": 0.36, "asymmetry": 0.0, "Vzz_axis": "along c", "isotope": "67Zn", "quadrupole_coupling_size_MHz": 1.07, "highest_NQR_line_MHz": 0.32}}}, "structure": {"cell": {"a": 3.561, "c": 10.596}, "sites": [["W", "1a", 0, 0, 0], ["Ni", "1c", 0.5, 0.5, 0], ["Ni", "2e", 0, 0.5, 0.5], ["Ni", "2h", 0.5, 0.5, 0.3348], ["Ni", "4i", 0, 0.5, 0.1664], ["Zn", "2g", 0, 0, 0.3367]], "relaxed_in": "r²SCAN", "starting_structure": "a calculated one from the Alexandria database"}, "ground_state": {"method": "r²SCAN", "program": "our DFT code", "energy_above_hull_meV_per_atom": 7, "magnetic_order": "antiferromagnetic", "kind_of_order_is_decided_in_this_method": false}, "notes_on_the_results": {"notes": ["At W, Ni1, Ni2, Ni3 and Ni4, a coarser mesh of k-points may change the gradient by up to a quarter, or by 0.04 × 10²¹ V/m² where it is small.", "The remaining notes are on the crystal's structure and ground state.", "The magnetic order is undecided, since the lowest states are too close to rank with confidence."]}, "run_times": {"this_property": ["Our DFT code, r²SCAN single point with electric field gradients, 2 runs (24 atoms, spin-polarised): 62 s (392 k-points) and 93 s (676 k-points) on 16 vCPUs (AMD EPYC)."]}}